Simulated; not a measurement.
{"formula": "CH4LiO3P", "space_group": "P2_1/c", "property": "band gap under pressure", "method": {"name": "r²SCAN+rVV10, from cells of slightly less and more volume with the shape and atoms relaxed, at 0 K", "program": "dft", "known_error": "In our tests of r²SCAN on nine mostly stiff crystals without moments, the gap's dE/d ln V was on average 1.0 eV from the measured one and its dE/dP 7 meV per GPa, though a soft crystal's error per GPa can be many times that."}, "notes": ["Its molecules, chains or layers are only weakly bound to one another, so the modulus, and any slope per GPa, is rough.", "The remaining notes are on the crystal's structure and ground state.", "The gap in r²SCAN+rVV10 is typically 20 to 30% too narrow, by our tests."], "caution": "Some of these results are doubtful; see the notes after them.", "structure": {"cell": {"a": 9.185, "b": 4.577, "c": 9.256, "beta": 96.82}, "sites": [["Li", "4e", 0.0062, 0.0949, 0.1405], ["H", "4e", 0.2244, 0.6734, 0.538], ["H", "4e", 0.3368, 0.1298, 0.7691], ["H", "4e", 0.4085, 0.0107, 0.2973], ["H", "4e", 0.4489, 0.221, 0.9339], ["C", "4e", 0.3648, 0.1995, 0.35], ["P", "4e", 0.2044, 0.0953, 0.429], ["O", "4e", 0.0962, 0.5586, 0.8189], ["O", "4e", 0.1415, 0.1329, 0.9945], ["O", "4e", 0.2595, 0.6219, 0.057]], "relaxed_in": "r²SCAN+rVV10", "starting_structure": "a measured one from the Crystallography Open Database"}, "values": {"gap_slope_with_pressure_meV_per_GPa": 161, "gap_slope_with_log_volume_eV": -3.14, "least_direct_gap_slope_with_log_volume_eV": null, "hydrostatic_bulk_modulus_GPa": 19.5}, "ground_state": {"method": "r²SCAN+rVV10", "program": "dft", "energy_above_hull_meV_per_atom": 27, "band_gap_eV": 6.36, "magnetic_order": "none"}, "notes_on_the_results": {"notes": ["With 2% less and more volume (steps of 0.02 in ln V), and the shape and atoms relaxed, the pressure changes by +0.43 and −0.35 GPa, which is a bulk modulus of 19.5 GPa. Each 1% of volume changes a by 0.44%, b by 0.13% and c by 0.41%, and the angles too.", "The r²SCAN+rVV10 gap changes by +64 meV when squeezed and by −62 meV when stretched, so dE/d ln V is −3.14 eV and dE/dP is 161.2 meV per GPa.", "The least direct gap changes by +57 meV when squeezed and by −67 meV when stretched. Those make no single slope. The squeezed side alone gives a dE/d ln V of −2.85 eV and the stretched side −3.37, and neither counts as a result."]}, "run_times": {"this_property": ["r²SCAN+rVV10 relaxation in a fixed cell, 9 runs (40 atoms, 96 k-points): from 16 s (1 step) to 46 s (8 steps) on 16 vCPUs (AMD EPYC), summing to 4.6 min.", "r²SCAN+rVV10 single point with band energies, 3 runs (40 atoms, 24 k-points, bands at 46 k-points): 10 to 12 s each on 16 vCPUs (AMD EPYC), summing to 34 s.", "Together these used 82 vCPU-minutes."]}}